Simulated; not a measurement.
{"formula": "InCrTaO6", "space_group": "P4_2nm", "property": "magnetic ordering temperature, exchange couplings and magnons", "method": {"name": "r²SCAN+U (U = 1 eV on Cr) fit to collinear orders' energies, with a classical Monte Carlo", "program": "The DFT code and UppASD 6.0.2", "known_error": "On oxides and fluorides with a U it was mostly too low, and came within a quarter of the measured ordering temperature for 7 of 9 in our first test but only 1 of 11 in a second, where it gave 0.1 to 2 times the measured one, and it was far too high for a ferromagnetic iodide."}, "notes": ["The couplings are from the energies of collinear orders, with the relaxed crystal held. 14 runs were made, in cells of up to 36 atoms. The k-meshes have 50 to 100 points.", "The Curie–Weiss temperature is much rougher than an ordering temperature, and can have the wrong sign where couplings compete.", "A coupling's neighbours are the number of such pairs that an atom of its first site has, on average.", "With the same couplings, quantum spins S would have mean-field and Curie–Weiss temperatures (S + 1)/S times as large as these classical ones.", "With a U the couplings and magnons may still be too strong. Classical spins order too low, which can hide that in the temperature.", "The values leave out spin–orbit coupling.", "The remaining notes are on the crystal's structure and ground state.", "r²SCAN+U can choose the wrong magnetic order, or give one to a crystal that really has none."], "values": {"curie_temperature_K": 20, "mean_field_temperature_K": 27, "curie_weiss_temperature_K": 27, "model_keeps_the_order": true, "magnon_bandwidth_meV": 12, "spin_wave_stiffness_meV_Å2": 30, "exchange_stiffness_pJ_per_m": 0.23, "mean_spins_with_what_they_induce_μB": {"Cr": 2.0}, "chief_couplings": [{"pair": "Cr–Cr", "distance_Å": 4.68, "neighbours": 4, "J_meV": 1.19}, {"pair": "Cr–Cr", "distance_Å": 5.7, "neighbours": 4, "J_meV": 0.32}, {"pair": "Cr–Cr", "distance_Å": 5.7, "neighbours": 4, "J_meV": 0.18}, {"pair": "Cr–Cr", "distance_Å": 6.62, "neighbours": 2, "J_meV": 0.12}, {"pair": "Cr–Cr", "distance_Å": 9.29, "neighbours": 2, "J_meV": 0.01}]}, "structure": {"cell": {"a": 4.678, "c": 9.289}, "sites": [["In", "2a", 0, 0, 0], ["Cr", "2a", 0, 0, 0.3316], ["Ta", "2a", 0, 0, 0.6641], ["O", "4c", 0.1827, 0.1827, 0.4965], ["O", "4c", 0.2031, 0.2031, 0.1817], ["O", "4c", 0.215, 0.215, 0.8196]], "relaxed_in": "r²SCAN+U (U = 1 eV on Cr)", "starting_structure": "a calculated one from the Alexandria database"}, "ground_state": {"method": "r²SCAN+U", "program": "dft", "energy_above_hull_meV_per_atom": 90, "magnetic_order": "ferromagnetic"}, "notes_on_the_results": {"notes": ["They are fitted to E = −Σ J e·e over pairs of unit vectors, so a positive J favours parallel spins. There are 5 couplings, out to 9.3 Å, which take in those of longer bonds. The fit has no separate term for 3 bonds within that reach, the shortest at 6.62 Å, so their couplings are either missing or taken in by others. The fit misses the energies by 0.01 meV per spin, where those energies span 6.1 meV per spin.", "All of one atom's couplings add up to: Cr +7.01 meV.", "In the model this order is stable against every small turn, so no spiral, canting or other order lies lower.", "The magnons are from linear spin-wave theory without anisotropy. Their stiffness is the geometric mean of three principal values that run from 22 to 34 meV Å².", "The remaining notes are on the crystal's structure and ground state.", "In our tests on oxides of tetravalent or pentavalent Cr, so narrow a gap in r²SCAN with a U was typically a quarter of HSE06's. So it may be several times too narrow, though the only one that we could set against measurement was too wide."]}, "run_times": {"this_property": ["r²SCAN+U single point, 2 runs (18 atoms, 100 k-points, spin-polarised): 13 to 19 s each on 4 vCPUs (AMD EPYC).", "r²SCAN+U single point, 12 runs (36 atoms, spin-polarised): from 12 s to 54 s (both of those: 54 k-points) on 16 vCPUs, summing to 5.5 min.", "UppASD, classical Heisenberg Monte Carlo temperature scan with the model's ground state and spin waves (2 spins and 16 couplings per cell, supercells of some thousands of spins): 29 s on 16 vCPUs (AMD EPYC).", "Together these used 97 vCPU-minutes."]}}